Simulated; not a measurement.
{"material": "amorphous SiO₂/largely crystalline HfO₂ with an oxide layer of 50% Dy and 50% Ti", "family": "dipole layers between amorphous silica and largely crystalline hafnia", "design": {"dopant": "Dy", "codopant": "Ti", "share": 50}, "added_cations_1e14_per_cm2": {"Dy": 3.63, "Ti": 3.63}, "method": "Learned potentials made this structure. NEP89 quenched the two films, and PET-MAD relaxed them, and then, with every mass set to 25 u, melted the middle of the stack at 5000 K, held it at 3200 K for 4.5 ps, cooled it to 1400 K in 9 ps and then to 100 K, and relaxed it. r²SCAN in our DFT code at 500 eV (PAW, Γ point, dipole correction) then relaxed it for up to 12 steps, towards 0.12 eV/Å. Atoms tagged 0 stayed where the potentials put them, and those tagged 2 moved as one body. The undoped stacks' and crystalline oxides' values were calculated beforehand in our DFT code, with the same PAW files. A threshold shift is the vacuum step of a blank, which is the same stack with a layer of HfO₂, less this stack's. The learned potential is poor for open 4f shells, so it melted Y in place of Dy, and only the DFT relaxation tells the two apart. There Dy is trivalent, with its 4f electrons held in the core, so their levels are left out of the gap.", "check_against_measurements": "This method missed its check: for six elements, differences between mean shifts were 0.32 V off, where 0.25 was allowed and predicting no change gives 0.44. That supports a large change's direction, and not its size. The other quantities are unchecked. Measured with Dy alone, in other stacks: about −0.25 V from a 1 nm cap, of which an unknown share reached the interface (Van Elshocht et al., Journal of Vacuum Science and Technology B 27, 209, 2009). Measured with Ti alone, in other stacks: about +0.25 V for 1 nm of its oxide (Maeng et al., Applied Physics Letters 96, 082905, 2010).", "limits": "There is no silicon channel, gate metal or fixed charge, and the layer was put at the interface by hand. The potentials have no explicit long-range electrostatics. PET-MAD's energies favour large dipoles more than r²SCAN's do, so it probably exaggerates differences between layers. The slab's free faces can set its gap. The melt's height is fixed by an assumed volume for each oxide, which the added thickness mostly repeats.", "note": "This is one small glass. Its step scatters from glass to glass by 0.6 to 1.2 V, depending on the layer, so only the mean of many is a prediction. A state's shares are as our DFT code divides it among the atoms, and another division would give other shares.", "caution": "Some of these results are doubtful; see the notes after them.", "zero_of_the_shifts": "The blank only adds HfO₂ to HfO₂, which should shift nothing, yet its vacuum step lies 0.26 ± 0.05 V from that of the stack with no layer, for an unknown cause. So the zero of these shifts is unsure by about that much, and those from the blank were mostly more negative than the measured ones. This layer's mean shift is negative from the blank and positive from the stack with no layer, so the calculation doesn't show which way it moves a threshold.", "threshold_shift_of_all_cells_V": {"mean": -0.219, "standard_error": 0.068, "cells": 127, "mean_from_the_stack_with_no_layer": 0.053}, "r2SCAN": {"vacuum_step_hafnia_less_silica_eV": -2.424, "slab_gap_eV": 3.793, "highest_filled_state_shares": {"O": 0.94, "Si": 0.02, "Hf": 0.0, "Dy": 0.01, "Ti": 0.02}, "lowest_empty_state_shares": {"O": 0.22, "Si": 0.01, "Hf": 0.03, "Dy": 0.01, "Ti": 0.72}, "threshold_shift_V": 0.734, "largest_force_left_eV_per_angstrom": 0.065, "dopants": {"Dy": {"effective_coordination_number": 5.42, "oxygen_bond_angstrom": 2.286, "share_of_its_oxygens_on_Si": 0.37, "share_of_its_oxygens_on_Hf": 0.47}, "Ti": {"effective_coordination_number": 4.22, "oxygen_bond_angstrom": 1.864, "share_of_its_oxygens_on_Si": 0.31, "share_of_its_oxygens_on_Hf": 0.5}}, "Si_O_Si_bridges": 43, "oxygens_on_one_Si": 10, "O_O_bonds": 0}, "structure_from_the_learned_potentials": {"cell_angstrom": [10.5, 10.5, 29.0], "elements": "O O O O O O O O O Si O O Si Si O Si Si Si O O O O O O O Si O O O O O Si O O O O O O O O O O Si Si Si O Si O O O Si O O O Si Si O O Si Si Si O Si O Si Si O O Si O Si Si O Hf O O O O O O O Hf Hf O O O Hf Hf O Hf O O O Hf Hf O Hf O O O Hf O O O O O O Hf O O O O Hf O O Hf O Hf Hf O O O O Hf O Hf O O O O O Hf O Hf Hf O Hf Hf O Hf O Hf O O Dy O O O O Dy Ti Dy Dy O O O O O Ti O O O O Ti Ti O", "tags": "1001000100101011101011011101100011011110001100100000001011101111101100002221211212211121211222111111121212112122211111221221121112222212212221221111111111111111111111", "positions_angstrom": [[2.295, 2.401, 10.245], [7.977, 2.748, 6.875], [0.426, 9.484, 7.458], [0.759, 8.047, 14.582], [2.584, 2.646, 5.748], [4.185, 0.449, 6.209], [9.515, 9.741, 5.271], [1.632, 5.732, 9.916], [2.039, 4.202, 7.774], [7.746, 1.691, 8.071], [1.226, 2.054, 12.691], [6.371, 1.012, 7.614], [2.24, 0.965, 9.511], [0.568, 9.525, 5.831], [4.261, 8.558, 16.184], [5.325, 5.014, 9.729], [1.673, 5.697, 11.549], [9.56, 9.828, 8.245], [6.318, 0.088, 10.237], [1.297, 8.131, 5.334], [8.484, 6.049, 10.212], [3.606, 0.136, 9.806], [8.597, 4.931, 5.634], [8.829, 8.817, 14.527], [7.586, 2.225, 9.579], [3.499, 7.199, 13.332], [0.085, 3.268, 6.246], [10.382, 0.286, 14.564], [5.956, 6.037, 10.847], [8.351, 9.051, 7.49], [9.152, 0.88, 8.075], [5.559, 10.349, 6.867], [3.228, 6.202, 14.567], [0.319, 5.839, 12.366], [2.138, 6.81, 7.51], [0.913, 0.3, 10.219], [9.523, 9.269, 9.759], [6.547, 2.092, 11.978], [5.171, 7.309, 13.11], [9.245, 4.48, 8.218], [2.243, 1.184, 7.9], [7.773, 6.522, 7.585], [7.468, 6.406, 11.426], [5.823, 8.466, 12.016], [9.147, 3.828, 6.71], [1.614, 5.299, 5.451], [5.225, 3.048, 12.123], [8.038, 7.598, 5.248], [1.598, 0.23, 5.498], [6.657, 4.666, 8.845], [1.607, 3.85, 6.256], [4.051, 5.562, 8.768], [10.165, 6.702, 6.614], [6.602, 9.758, 5.727], [7.309, 1.241, 10.843], [1.216, 6.734, 6.174], [2.395, 4.313, 12.03], [7.319, 8.023, 11.634], [4.991, 9.806, 9.667], [2.69, 1.112, 6.331], [10.272, 9.213, 13.947], [2.758, 6.863, 11.966], [10.065, 10.205, 10.975], [4.862, 8.572, 10.714], [2.441, 2.723, 11.824], [8.066, 5.465, 8.765], [4.93, 3.729, 10.64], [8.788, 0.696, 11.33], [8.619, 6.443, 6.212], [5.19, 9.317, 8.099], [2.451, 5.576, 8.522], [8.099, 9.102, 5.878], [5.55, 4.029, 21.934], [4.08, 7.53, 23.322], [2.784, 2.283, 23.697], [2.112, 7.239, 17.596], [5.227, 9.279, 23.747], [7.184, 5.746, 19.832], [6.877, 0.515, 17.932], [8.079, 4.031, 21.744], [0.771, 5.412, 16.027], [6.666, 5.779, 22.225], [1.416, 2.283, 22.222], [1.567, 5.818, 19.992], [9.806, 4.294, 18.528], [1.96, 9.8, 16.171], [1.417, 9.281, 22.22], [0.627, 5.792, 17.976], [10.478, 2.279, 23.748], [2.792, 0.654, 19.603], [4.074, 5.898, 19.894], [2.785, 9.284, 23.694], [2.784, 5.786, 23.696], [4.08, 0.53, 23.324], [8.094, 3.841, 19.526], [1.621, 2.336, 20.135], [3.262, 4.032, 19.712], [9.114, 9.545, 18.851], [1.92, 2.505, 15.386], [7.35, 3.32, 17.723], [5.6, 9.255, 17.578], [2.83, 7.531, 21.737], [1.988, 9.309, 20.049], [5.225, 5.779, 23.747], [5.792, 9.773, 12.942], [8.034, 5.782, 23.701], [6.832, 2.264, 20.081], [5.55, 2.222, 18.216], [0.3, 4.032, 21.935], [6.847, 9.33, 20.144], [0.301, 7.532, 21.934], [10.478, 9.281, 23.747], [9.331, 7.531, 23.327], [7.52, 1.934, 15.29], [9.366, 2.058, 19.644], [5.524, 6.09, 18.414], [5.131, 4.112, 18.814], [3.018, 1.077, 16.334], [4.079, 4.029, 23.325], [8.08, 0.531, 21.743], [9.744, 6.965, 18.635], [8.036, 2.283, 23.702], [8.082, 7.53, 21.743], [0.353, 2.522, 18.387], [8.026, 4.987, 15.522], [6.667, 2.282, 22.227], [4.545, 7.979, 18.775], [9.741, 1.974, 16.782], [3.864, 2.166, 12.364], [2.83, 0.532, 21.738], [5.552, 0.532, 21.935], [9.333, 0.53, 23.326], [0.301, 0.531, 21.931], [1.415, 5.783, 22.221], [2.781, 7.487, 19.574], [5.227, 2.28, 23.752], [6.668, 9.281, 22.224], [8.04, 0.46, 19.633], [5.554, 7.53, 21.934], [9.33, 4.03, 23.329], [8.036, 9.284, 23.7], [8.218, 7.791, 19.463], [2.827, 4.032, 21.74], [10.477, 5.782, 23.75], [2.997, 4.511, 15.963], [9.827, 3.422, 14.464], [6.919, 7.65, 17.932], [4.153, 2.142, 19.78], [6.445, 9.558, 15.743], [8.403, 0.032, 15.924], [2.344, 8.193, 15.768], [9.826, 5.788, 14.242], [6.198, 5.579, 14.509], [2.015, 4.039, 18.059], [3.23, 8.692, 13.932], [1.707, 1.081, 17.973], [7.828, 5.831, 12.891], [5.007, 5.59, 16.566], [0.465, 2.064, 14.324], [10.466, 9.404, 12.325], [4.248, 0.625, 14.868], [5.379, 4.048, 13.37], [4.23, 2.669, 16.76], [4.941, 9.569, 14.57], [8.424, 3.212, 16.0], [4.223, 0.292, 18.044]]}, "structure_after_r2SCAN": {"cell_angstrom": [10.5, 10.5, 29.0], "elements": "O O O O O O O O O Si O O Si Si O Si Si Si O O O O O O O Si O O O O O Si O O O O O O O O O O Si Si Si O Si O O O Si O O O Si Si O O Si Si Si O Si O Si Si O O Si O Si Si O Hf O O O O O O O Hf Hf O O O Hf Hf O Hf O O O Hf Hf O Hf O O O Hf O O O O O O Hf O O O O Hf O O Hf O Hf Hf O O O O Hf O Hf O O O O O Hf O Hf Hf O Hf Hf O Hf O Hf O O Dy O O O O Dy Ti Dy Dy O O O O O Ti O O O O Ti Ti O", "tags": "1001000100101011101011011101100011011110001100100000001011101111101100002221211212211121211222111111121212112122211111221221121112222212212221221111111111111111111111", "positions_angstrom": [[2.311, 2.524, 10.181], [7.977, 2.748, 6.875], [0.426, 9.484, 7.458], [0.832, 8.276, 14.452], [2.584, 2.646, 5.748], [4.185, 0.449, 6.209], [9.515, 9.741, 5.271], [1.602, 5.744, 9.883], [2.039, 4.202, 7.774], [7.746, 1.691, 8.071], [1.126, 2.178, 12.537], [6.371, 1.012, 7.614], [2.244, 1.054, 9.504], [0.568, 9.525, 5.831], [4.313, 8.819, 15.957], [5.326, 5.053, 9.704], [1.663, 5.825, 11.501], [9.56, 9.828, 8.245], [6.315, 0.148, 10.204], [1.297, 8.131, 5.334], [8.508, 6.081, 10.183], [3.616, 0.239, 9.817], [8.597, 4.931, 5.634], [8.894, 8.886, 14.524], [7.576, 2.277, 9.56], [3.501, 7.48, 13.144], [0.085, 3.268, 6.246], [10.308, 0.479, 14.456], [5.955, 6.127, 10.775], [8.351, 9.051, 7.49], [9.152, 0.88, 8.075], [5.559, 10.349, 6.867], [3.156, 6.578, 14.432], [0.314, 6.049, 12.294], [2.138, 6.81, 7.51], [0.901, 0.426, 10.202], [9.545, 9.315, 9.768], [6.502, 2.165, 11.965], [5.183, 7.468, 12.985], [9.245, 4.48, 8.218], [2.243, 1.184, 7.9], [7.773, 6.522, 7.585], [7.46, 6.506, 11.331], [5.878, 8.597, 11.907], [9.147, 3.828, 6.71], [1.614, 5.299, 5.451], [5.18, 3.12, 12.121], [8.038, 7.598, 5.248], [1.598, 0.23, 5.498], [6.657, 4.666, 8.845], [1.607, 3.85, 6.256], [4.051, 5.562, 8.768], [10.165, 6.702, 6.614], [6.602, 9.758, 5.727], [7.28, 1.314, 10.831], [1.216, 6.734, 6.174], [2.353, 4.44, 12.05], [7.354, 8.126, 11.497], [4.977, 9.888, 9.632], [2.69, 1.112, 6.331], [10.274, 9.396, 13.881], [2.763, 7.008, 11.819], [10.056, 10.32, 10.934], [4.85, 8.649, 10.667], [2.398, 2.855, 11.758], [8.066, 5.465, 8.765], [4.914, 3.806, 10.648], [8.761, 0.774, 11.316], [8.619, 6.443, 6.212], [5.19, 9.317, 8.099], [2.451, 5.576, 8.522], [8.099, 9.102, 5.878], [5.506, 4.379, 21.627], [4.036, 7.88, 23.014], [2.74, 2.633, 23.389], [2.104, 7.53, 17.322], [5.183, 9.629, 23.44], [7.167, 6.115, 19.533], [6.756, 0.896, 17.683], [8.035, 4.381, 21.437], [0.693, 5.645, 15.804], [6.622, 6.129, 21.918], [1.372, 2.632, 21.914], [1.494, 6.177, 19.71], [9.759, 4.662, 18.295], [2.021, 10.096, 15.909], [1.373, 9.631, 21.912], [0.575, 6.138, 17.717], [10.434, 2.629, 23.441], [2.734, 0.982, 19.291], [3.996, 6.23, 19.599], [2.741, 9.634, 23.387], [2.739, 6.135, 23.388], [4.036, 0.879, 23.017], [8.035, 4.179, 19.225], [1.569, 2.682, 19.838], [3.227, 4.356, 19.422], [8.904, 9.942, 18.241], [1.84, 2.779, 15.126], [7.304, 3.612, 17.462], [5.576, 9.593, 17.358], [2.786, 7.881, 21.43], [1.909, 9.652, 19.753], [5.181, 6.129, 23.44], [5.913, 9.922, 12.802], [7.99, 6.132, 23.394], [6.792, 2.581, 19.8], [5.482, 2.569, 17.937], [0.256, 4.382, 21.628], [6.851, 9.665, 19.829], [0.257, 7.882, 21.627], [10.434, 9.631, 23.44], [9.287, 7.881, 23.02], [7.518, 2.088, 15.093], [9.326, 2.393, 19.344], [5.453, 6.415, 18.143], [5.146, 4.445, 18.622], [2.993, 1.382, 16.046], [4.035, 4.378, 23.018], [8.036, 0.881, 21.435], [9.74, 7.399, 18.334], [7.992, 2.633, 23.395], [8.037, 7.88, 21.436], [0.33, 2.891, 18.111], [7.956, 5.221, 15.365], [6.623, 2.631, 21.92], [4.51, 8.334, 18.56], [9.733, 2.281, 16.534], [3.794, 2.27, 12.341], [2.786, 0.881, 21.431], [5.508, 0.881, 21.628], [9.288, 0.88, 23.018], [0.257, 0.881, 21.624], [1.371, 6.132, 21.914], [2.73, 7.835, 19.284], [5.182, 2.63, 23.444], [6.624, 9.63, 21.917], [7.984, 0.833, 19.308], [5.51, 7.88, 21.626], [9.286, 4.38, 23.021], [7.992, 9.633, 23.392], [8.146, 8.115, 19.11], [2.783, 4.381, 21.433], [10.433, 6.131, 23.442], [2.884, 4.783, 15.673], [9.744, 3.679, 14.222], [6.852, 7.923, 17.621], [4.09, 2.475, 19.498], [6.489, 9.837, 15.568], [8.469, 0.196, 15.887], [2.402, 8.458, 15.537], [9.727, 6.075, 14.101], [6.124, 5.77, 14.368], [1.97, 4.388, 17.788], [3.292, 9.005, 13.671], [1.658, 1.432, 17.678], [7.781, 5.965, 12.808], [4.905, 5.851, 16.351], [0.347, 2.284, 14.15], [10.466, 9.525, 12.275], [4.355, 0.936, 14.71], [5.302, 4.143, 13.359], [4.135, 3.021, 16.535], [5.009, 9.858, 14.394], [8.379, 3.422, 15.731], [4.152, 0.601, 17.781]]}, "notes_on_the_results": {"known_limit": "Where our DFT code holds a lanthanide's 4f shell in the core, it uses pslibrary's PAW files with an added f projector. That projector was set by agreement with VASP, so a repeat in VASP isn't wholly independent. "}, "run_times": ["melt and quench of 2 cells with the learned potential PET-MAD, 64 runs (166 atoms): 2,446 to 5,198 s each on 4 vCPUs (AMD EPYC, Intel Xeon).", "r²SCAN relaxation in our DFT code, 127 runs (166 atoms): 114 to 1,018 s each on 16 vCPUs (AMD EPYC, Intel Xeon).", "HSE06 single point in our DFT code, 4 runs (166 atoms): 541 to 1,932 s each on 16 vCPUs (AMD EPYC, Intel Xeon)."]}